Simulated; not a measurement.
{"property": "how strain changes a hop's barrier", "host": "zinc-blende AlAs", "formula": "AlAs", "defect": "In on a site of Al paired with a vacancy of Al", "symbol": "In_Al–v_Al", "method": "Plane-wave PAW DFT, in a supercell of 256 sites with one k-point away from Γ, Gaussian smearing of 0.01 eV and no symmetry, at 0 K and without vibrations, dispersion or spin–orbit coupling. The starts are the lowest form and the highest saddle of the lowest path for long-range travel that a search with elastic bands had found in r²SCAN, without strain and with an older build. That path keeps the vacancy within 5.6 Å of the guest. r²SCAN relaxed the atoms to 0.005 eV/Å without strain, and to 0.01 at each strain of the series. The saddle, to twice those forces, came from a minimum-mode search that tested its curvature and order once but not its ends, and was mostly followed by relaxations across that mode and our own Newton steps along it. HSE06 and PBEsol each moved the atoms again, without strain. Each method has its own lattice and elastic constants, and its cutoff's middle is 450 eV in r²SCAN, 390 eV in HSE06 and 390 eV in PBEsol. Each relaxed cell was searched for lower electronic states. A strained one starts from the unstrained structure and magnetic order, so another form may come lower under strain. Dipoles come from the stress less the perfect supercell's, averaged over the defect's own symmetry. Charged formation energies have Kumagai and Oba's correction, with r²SCAN's static permittivity and its slope in the strain. Their dipoles take the band edge's own slope, in place of the program's estimated offset. A barrier is a plain difference of energies.", "known_error": "This kind missed its check against measurements. The main methods missed five measured migration volumes, all small, by 93% of their mean size on average. Only one was in a host with a gap, germanium, where r²SCAN has the right sign but over twice the size. No saddle's anisotropy was checked. A migration volume can depend on the supercell's size, mostly in oxides and Ge. In r²SCAN a larger supercell changed 13 of 77 migration volumes by over 10% and 0.5 Å³, with a median of 19% among those. Ten of them were among the 32 in oxides, and two among the five in Ge.", "definitions": "Strain and stress are positive in tension. The conventional cell's a lies along x and its b in the plane of x and y, and tensors are listed as xx, yy, zz, yz, xz and xy. The elastic dipole is minus the formation energy's slope in the strain, with the atoms' chemical potentials fixed. The relaxation volume is that energy's slope in the pressure, where 1 Å³ is 6.24 meV/GPa. It's the crystal's change of volume at a fixed number of sites. An atom's listed neighbours are only its nearest, and may leave out bonds that are over about a tenth longer. So these volumes and the series leave out the new site that a vacancy's atom may take elsewhere, which its formation volume and enthalpy would include. A charged defect's values depend on where its electrons go, and have the Fermi level tied to the valence band's top unless they name the conduction band. Where a strain splits either edge, dipoles and slopes take its mean. The barrier is the saddle's energy over the lowest form's, which needn't lie beside it, and leaves out the defect's formation. The migration dipole is the saddle's less the mean over the lowest form's orientations, and a positive migration volume means that pressure raises the barrier. Under biaxial strain the crystal is a film on the named plane with a free face, and under uniaxial stress a bar along the named direction with free sides, both by linear elasticity. Slopes are for the printed orientation under each equivalent plane or direction. The series takes at each sign the one that lowers the energy most, as if the defect could turn, and does so for the form and the saddle separately, so it gives the easiest copy of this hop, which needn't be enough for long-range travel. The barrier's slopes hold only while a strain splits the lowest form's orientations by less than kT.", "notes": ["Another saddle on the path lay within 0.15 eV of this one, and could become the highest under strain.", "This charge needn't be the stable one at a given Fermi level."], "host_crystal": {"space_group": "F-43m", "a_b_c_Å": {"r²SCAN": [5.679, 5.679, 5.679], "HSE06": [5.683, 5.683, 5.683], "PBEsol": [5.674, 5.674, 5.674]}, "volume_per_atom_Å3": {"r²SCAN": 22.89, "HSE06": 22.94, "PBEsol": 22.84}, "bulk_modulus_GPa": {"r²SCAN": 76, "HSE06": 76, "PBEsol": 72}, "elastic_constants_in_r²SCAN_GPa": {"C11": 116, "C12": 55, "C44": 58}, "band_gap_eV": {"r²SCAN": 1.81, "HSE06": 2.09, "PBEsol": 1.34}, "gap_under_pressure_meV_per_GPa": {"r²SCAN": -19.6, "HSE06": -21.4, "PBEsol": -23.3}}, "lowest_form": {"charge": -3, "net_spin_μB": 0, "structure_in_r²SCAN": {"point_group_within_0.04_Å": "m", "in_words": "One In has 4 As at 2.56 to 2.65 Å, and lies 0.19 Å from a site of Al, which in the perfect crystal has 4 neighbours at a mean 2.46 Å. A site of Al, which in the perfect crystal has 4 neighbours at a mean 2.46 Å, is empty, with 4 As at 2.14 to 2.27 Å from its middle. The host's other largest moves are As by 0.38 Å.", "nearest_atoms_Å": ["In 1.36 -1.36 0.05", "As -0.21 0.21 1.33", "As -2.66 0.06 -1.36", "As -0.06 2.66 -1.36", "As -2.67 2.67 1.26", "As 2.94 0.03 -1.55", "As -0.03 -2.94 -1.55", "As 2.96 -2.96 1.43"]}, "Bader_charges_and_volumes_in_r²SCAN": "In +0.81 e and 22.2 Å³; the perfect host's Al +2.11 e and 7.2 Å³; the perfect host's As -2.11 e and 38.6 Å³", "elastic_dipole_eV": {"r²SCAN": [0.1, 0.1, 0.8, 0.3, -0.3, 0.3], "HSE06": [-0.5, -0.5, 0.2, 0.3, -0.3, 0.3], "PBEsol": [-3.0, -3.0, -2.4, 0.3, -0.3, 0.2]}, "relaxation_volume_Å3": {"r²SCAN": 0.6, "HSE06": -0.6, "PBEsol": -6.2}, "relaxation_volume_with_the_Fermi_level_at_the_conduction_band_Å3": {"r²SCAN": 10.1, "HSE06": 9.7, "PBEsol": 5.0}}, "saddle": {"charge": -3, "net_spin_μB": 0, "structure_in_r²SCAN": {"point_group_within_0.04_Å": "1", "in_words": "One In has 4 As at 2.57 to 2.67 Å, and lies 0.22 Å from a site of Al, which in the perfect crystal has 4 neighbours at a mean 2.46 Å. One Al lies between the sites, with 1 As at 2.31 Å and 2 As at 2.59 to 2.63 Å. A site of Al, which in the perfect crystal has 4 neighbours at a mean 2.46 Å, is empty, with 3 As at 2.17 to 2.33 Å and 1 As at 2.83 Å from its middle. A site of Al, which in the perfect crystal has 4 neighbours at a mean 2.46 Å, is empty, with 2 As at 2.25 to 2.27 Å and 2 As at 2.43 to 2.44 Å from its middle. The host's other largest moves are As by 0.38 Å and As by 0.31 Å.", "nearest_atoms_Å": ["Al -0.27 0.58 -0.26", "In 2.07 -1.25 1.07", "As 0.34 -2.33 -0.54", "As -2.20 -2.35 -3.09", "As -2.19 3.06 2.31", "As 0.42 0.40 2.27", "As -2.59 0.53 -0.23", "As 0.49 0.36 -3.02", "As 0.56 3.02 -0.48", "As 3.57 -2.67 2.59", "As 3.45 0.41 -0.49"]}, "Bader_charges_and_volumes_in_r²SCAN": "In +0.75 e and 21.8 Å³; Al +1.97 e and 8.4 Å³", "elastic_dipole_eV": {"r²SCAN": [3.8, -3.4, -4.4, -2.1, -0.2, -0.1], "HSE06": [3.0, -3.4, -4.8, -1.9, -0.2, -0.1], "PBEsol": [0.2, -4.4, -5.7, -1.6, -0.2, 0.2]}, "relaxation_volume_Å3": {"r²SCAN": -2.8, "HSE06": -3.7, "PBEsol": -7.3}, "relaxation_volume_with_the_Fermi_level_at_the_conduction_band_Å3": {"r²SCAN": 6.6, "HSE06": 6.6, "PBEsol": 3.9}}, "hop": {"largest_moves_between_its_ends": "Al by (0.0, 2.7, 2.7) Å", "barrier_eV": {"r²SCAN": 1.93, "HSE06": 1.94, "PBEsol": 1.69}, "migration_dipole_eV": {"r²SCAN": [3.5, -3.7, -4.7, -2.1, -0.2, -0.1], "HSE06": [3.3, -3.1, -4.5, -1.9, -0.2, -0.1], "PBEsol": [3.0, -1.6, -2.9, -1.6, -0.2, 0.2]}, "migration_volume_Å3": {"r²SCAN": -3.4, "HSE06": -3.0, "PBEsol": -1.1}, "slopes_of_the_barrier": {"meV_per_%_of_biaxial_strain": {"(0 0 1)": {"r²SCAN": -43, "HSE06": -45, "PBEsol": -44}, "(0 1 0)": {"r²SCAN": -23, "HSE06": -17, "PBEsol": -17}, "(1 0 0)": {"r²SCAN": 117, "HSE06": 107, "PBEsol": 75}}, "meV_per_%_of_strain_under_uniaxial_stress": {"[1 1 0]": {"r²SCAN": -20, "HSE06": -22, "PBEsol": -23}, "[1 -1 0]": {"r²SCAN": -22, "HSE06": -23, "PBEsol": -19}, "[1 0 -1]": {"r²SCAN": -14, "HSE06": -10, "PBEsol": -10}, "[0 1 1]": {"r²SCAN": 79, "HSE06": 72, "PBEsol": 53}, "[0 1 -1]": {"r²SCAN": 36, "HSE06": 33, "PBEsol": 21}, "[1 0 1]": {"r²SCAN": -9, "HSE06": -6, "PBEsol": -7}}}, "classical_rates_with_an_assumed_prefactor_of_1e13_per_s": {"at_400_°C": {"log10_of_hops_per_s": {"r²SCAN": -1.5, "HSE06": -1.5, "PBEsol": 0.3}, "factor_at_1_GPa_of_pressure": {"r²SCAN": 1.4, "HSE06": 1.4, "PBEsol": 1.1}, "range_of_the_methods_in_decades": 1.8}}}, "agreement_of_the_methods": "Each of the defect's volumes and slopes has 3 methods. Of the 14 that aren't close to zero, they differ on the sign of 1 (the volume of the lowest form), and their range is a median 34% of the largest size.", "series_in_r²SCAN": {"hydrostatic_pressure": {"volume_change_%": [-1.5, 0.0, 1.5], "pressure_GPa": [1.17, 0.0, -1.1], "lowest_form": {"mean_distance_from_In_to_its_4_nearest_As_Å": [2.61, 2.621, 2.632], "mean_distance_from_an_empty_site_of_Al_to_its_neighbours_Å": [2.195, 2.23, 2.265]}, "saddle": {"mean_distance_from_In_to_its_4_nearest_As_Å": [2.605, 2.614, 2.622], "mean_distance_from_an_empty_site_of_Al_to_its_neighbours_less_any_that_has_left_its_site_Å": [2.331, 2.369, 2.398]}, "barrier_eV": [1.897, 1.932, 1.954]}, "biaxial_strain_on_(0 0 1)_unless_another_is_named": {"strain_%": [-2.0, -1.0, 0.0, 1.0, 2.0], "stress_GPa": [-2.55, -1.23, 0.0, 1.15, 2.24], "volume_change_per_unit_strain": 1.05, "lowest_form": {"plane": ["(0 0 1)", "(0 0 1)", null, "(0 1 0)", "(0 1 0)"], "mean_distance_from_In_to_its_4_nearest_As_Å": [2.608, 2.614, 2.621, 2.629, 2.638], "mean_distance_from_an_empty_site_of_Al_to_its_neighbours_Å": [2.187, 2.207, 2.23, 2.256, 2.283]}, "saddle": {"plane": ["(1 0 0)", "(1 0 0)", null, "(0 0 1)", "(0 0 1)"], "mean_distance_from_In_to_its_4_nearest_As_Å": [2.6, 2.607, 2.614, 2.619, 2.624], "mean_distance_from_an_empty_site_of_Al_to_its_neighbours_less_any_that_has_left_its_site_Å": [2.322, 2.34, 2.369, 2.389, 2.406]}, "barrier_eV": [1.677, 1.807, 1.932, 1.884, 1.827]}, "uniaxial_stress_along_[1 1 0]_unless_another_is_named": {"strain_%": [-1.0, 0.0, 1.0], "stress_GPa": [-1.2, 0.0, 1.15], "volume_change_per_unit_strain": 0.52, "lowest_form": {"direction": ["[1 -1 0]", null, "[1 0 -1]"], "mean_distance_from_In_to_its_4_nearest_As_Å": [2.618, 2.621, 2.626], "mean_distance_from_an_empty_site_of_Al_to_its_neighbours_Å": [2.22, 2.23, 2.243]}, "saddle": {"direction": ["[0 1 1]", null, "[1 -1 0]"], "mean_distance_from_In_to_its_4_nearest_As_Å": [2.611, 2.614, 2.615], "mean_distance_from_an_empty_site_of_Al_to_its_neighbours_less_any_that_has_left_its_site_Å": [2.348, 2.369, 2.38]}, "barrier_eV": [1.847, 1.932, 1.911]}}, "run_times": ["r²SCAN relaxation and search for lower states of the perfect supercell, in the DFT code (256 atoms): 180 s on 32 vCPUs (AMD EPYC).", "r²SCAN relaxation and search for lower states, in the DFT code (255 atoms): 406 s on 32 vCPUs (AMD EPYC 9755).", "r²SCAN relaxations and searches for lower states under strain of the perfect supercell, in the DFT code, 7 runs (256 atoms): 357 to 1,077 s each on 32 vCPUs (AMD EPYC, AMD EPYC 9755, Intel Xeon).", "r²SCAN relaxations and searches for lower states under strain, in the DFT code (255 atoms): 2,552 s on 32 vCPUs (Intel Xeon 6975P-C).", "r²SCAN saddle search and search for lower states, in the DFT code (255 atoms): 2,194 s on 32 vCPUs (Intel Xeon).", "r²SCAN saddle searches and searches for lower states under strain, in the DFT code (255 atoms): 7,891 s on 32 vCPUs (Intel Xeon 6975P-C).", "HSE06 relaxation and search for lower states of the perfect supercell, in the DFT code (256 atoms): 62 s on one H200.", "HSE06 relaxation and search for lower states, in the DFT code (255 atoms): 72 s on one H100.", "HSE06 saddle search and search for lower states, in the DFT code (255 atoms): 81 s on one H100.", "PBEsol relaxation and search for lower states of the perfect supercell, in the DFT code (256 atoms): 256 s on 16 vCPUs (AMD EPYC).", "PBEsol relaxation and search for lower states, in the DFT code (255 atoms): 499 s on 16 vCPUs (AMD EPYC 9755).", "PBEsol saddle search and search for lower states, in the DFT code (255 atoms): 2,274 s on 16 vCPUs (AMD EPYC 9755)."]}